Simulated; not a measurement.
{"property": "hyperfine couplings of a paramagnetic defect, as ESR and ENDOR would see them", "host": "rock-salt MgO", "formula": "MgO", "defect": "Hf on a site of Mg", "symbol": "Hf_Mg", "charge": 0, "spin_S": "1", "method": "Every coupling is calculated by DFT, and not measured, in the plane-wave PAW program VASP 6.6.1 (a patched build), with the tensors as in Szász, Hornos, Marsman and Gali (Phys. Rev. B 88, 075202). Each is under its method's name: the screened hybrid HSE06; DD-PBE0, an unscreened hybrid with a share of 1/ε∞ = 0.333 of exact exchange (with ε∞ from r²SCAN in our DFT code); the meta-GGA r²SCAN; or the GGA PBEsol. With less exact exchange a trapped carrier tends to spread further. The cell has 160 sites, on r²SCAN's lattice from our DFT code, with the Γ point alone, a cutoff of 405 eV and the PAW files Hf_sv, Mg_pv and O. The starting structure and the spin came from an earlier search over sites, shapes and spins, in r²SCAN and HSE06 in our DFT code. HSE06 relaxed it at that spin, aiming at forces under 0.05 eV/Å. Each method was then made self-consistent at that one structure and spin, from HSE06's orbitals. The contact term includes VASP's perturbative term for the core's polarisation at O, which VASP finds with a GGA's potential in every method. It leaves out the frozen core's polarisation at Hf and Mg. No quadrupole coupling is given for Hf, as the field gradient there depends too much on the PAW file or on spin–orbit coupling. No zero-field splitting is given, since this method can't give one for spins on heavier atoms or on separate anions. The calculation is scalar-relativistic, with no spin–orbit coupling, and so has no g shift and no orbital term. It has no vibrations either. Nuclear spins, moments and abundances are from EasySpin's table, after Stone (IAEA INDC(NDS)-0658 and 0650).", "lab_check": "Couplings of a host's own d metal, or of a guest like it, with spin in its d shell are hardly checked, and may be as poor as those of other transition metals. For transition-metal guests' own nuclei, the method missed its check against 28 measured couplings: HSE06's median error in a coupling's size was 39%, with 8 within 30%. DD-PBE0's was 39%, r²SCAN's 51% and PBEsol's 48%. Even the 16 d³ and d⁵ ions of V to Fe, which have little orbital moment, were all too small in size in HSE06, by 30 to 57%. The 5 d⁷ and d⁸ ions of Co, Ni and Cu, whose orbital term is left out, were all too large, by 15 to 216%. For nuclei other than transition-metal guests' own, the method passed its check against 73 measured couplings of 45 centres: HSE06's median error in a coupling's size was 7%, with 65 within 30%. DD-PBE0's was 7%, r²SCAN's 10% and PBEsol's 19%. HSE06's median error in 16 measured quadrupole couplings' sizes was 8%, and 58 of 71 centres had the point group of their source's model. Signs weren't checked, and many of the measured values were read from abstracts or from others' tables. Another 8 measured centres have no finished calculation.", "known_error": "In tests in HSE06 on a few centres, the largest coupling of the atom with the most spin changed by up to 7% in a cell twice as large (5 centres, in SiC, AlN, Si₃N₄ and HfO₂), by up to 3% with a higher cutoff and finer grids (9 centres), and by under 1% when relaxed further (10). In the first two of those tests, weaker couplings changed by up to 11% and 6%. All of those were at the Γ point. For five more centres in smaller cells of InGaZnO₄, In₂O₃ and ZnO, three of them at a mean-value point, the higher cutoff and finer grids changed none by over 4%. In narrower gaps the spin reaches further, and the errors are larger: for Se⁺ in Si, in PBEsol, 512 sites on a mesh changed the nearest Si's coupling by about 20%, and a weaker one by over a factor of two. Each PAW file was tested on a few small radicals or free ions, against all-electron X2C in PySCF in the same functional, with the coupling's operator by our own code. Each isotope below has VASP's error in a for the worst test with s-like spin, and for the worst with pure p or d spin, whose a comes from polarisation alone, where there was such a test. Those errors are percentages of the all-electron HSE06 value, and a positive one lies on the side away from zero. With p or d spin, much of r²SCAN's and PBEsol's difference from HSE06 in a is this error in the core's treatment, so b and the atoms' spins compare the functionals more fairly. The field gradients weren't tested in that way. Quadrupole couplings of B, Zn, Ga, Ge and In may be somewhat off. Searching 47 defects again, with three times the random moves, found a state that was over 0.1 eV lower at 5 of their 154 stable charges (3%), all in oxides.", "definitions": "Couplings are for H = S·A·I, with the state's whole spin S, and include the sign of the isotope's magnetic moment. The isotropic part a is the contact term. The axial part b is half of the dipolar principal value of largest size, so an axial tensor has a + 2b along its axis and a − b across it. At g = 2, 28.0 MHz splits a line by 1 mT. Vzz is the electric field gradient's principal value of largest size, and η is |Vxx − Vyy|/|Vzz|. In the methods other than HSE06, b and Vzz are from the principal values whose axes lie nearest to HSE06's. An atom's spin is the net spin, in electrons, of all the space that is nearer to it than to any other atom, so a vacancy's is shared among its neighbours. The parts by angular momentum are those within its PAW sphere, which misses much of a diffuse orbital and can take in some of a neighbour's. Places are in Å from the defect's middle. They and the axes are in the Cartesian frame of the primitive cell below. A small v is a vacancy.", "notes": ["In PBEsol the spin on its main atom has another shape than in HSE06, so the electronic state there is probably another one.", "In PBEsol a level is partly filled, or a filled one lies above an empty one, so there the state isn't a gapped ground state at this spin.", "Spin lies in the d shell of Hf. Except in high-spin d⁵ and octahedral d³, the missing orbital term can change its couplings by up to a factor of three, or even their sign."], "structure_in_HSE06": {"in_words": "One Hf lies on a 6-fold site of Mg, with 6 O at 2.19 to 2.22 Å.", "atoms_as_element_x_y_z_spin": ["Hf 0.00 0.00 0.00 1.12", "O 0.00 -2.19 0.00 0.08", "O 0.00 2.19 0.00 0.08", "O -0.09 0.00 -2.21 0.08", "O 0.09 0.00 2.21 0.08", "O -2.22 0.00 -0.09 0.09", "O 2.22 0.00 0.09 0.09"]}, "spin_on_all_atoms_by_element": {"HSE06": {"Hf": 1.12, "Mg": 0.29, "O": 0.59}, "DD-PBE0": {"Hf": 1.17, "Mg": 0.25, "O": 0.58}, "r²SCAN": {"Hf": 1.07, "Mg": 0.31, "O": 0.63}, "PBEsol": {"Hf": 0.85, "Mg": 0.48, "O": 0.68}}, "isotopes": {"¹⁷⁷Hf": {"I": "7/2", "γ/2π_MHz/T": 1.728, "Q_barn": 3.37, "natural_abundance_percent": 18.6, "tests_on_radicals": {"with pure d spin": "none", "with s-like spin": {"all_electron_a_in_HSE06_MHz": 511, "VASP's_error_percent": {"HSE06": 10, "r²SCAN": 10, "PBEsol": 12}}, "VASP's_error_in_b_in_HSE06_percent": -7}}, "¹⁷O": {"I": "5/2", "γ/2π_MHz/T": -5.774, "Q_barn": -0.0256, "natural_abundance_percent": 0.038, "tests_on_radicals": {"with s-like spin": {"all_electron_a_in_HSE06_MHz": -275, "VASP's_error_percent": {"HSE06": 3, "r²SCAN": 15, "PBEsol": 6}}, "with pure p spin": {"all_electron_a_in_HSE06_MHz": -58.8, "VASP's_error_percent": {"HSE06": 5, "r²SCAN": 69, "PBEsol": 19}}, "VASP's_error_in_b_in_HSE06_percent": 2}}, "²⁵Mg": {"I": "5/2", "γ/2π_MHz/T": -2.608, "Q_barn": 0.199, "natural_abundance_percent": 10.0, "tests_on_radicals": {"with s-like spin": {"all_electron_a_in_HSE06_MHz": -177, "VASP's_error_percent": {"HSE06": 0, "r²SCAN": -6, "PBEsol": 0}}, "VASP's_error_in_b_in_HSE06_percent": 1}}}, "about_the_shells": "No symmetry was imposed on the runs. The approximate point group has those of the crystal's operations that keep the nearby atoms within 0.07 Å (0.2 Å in a flexible network, if its bonds match), and the main spins and their couplings within 15%, in HSE06 or on a mesh if one was run. Spins and tensors are averaged over it, since the supercell and its k-point often have less symmetry than the defect. Where they split like nuclei by more than that, the group found is too low. A shell is the nuclei of one element that lie about as far from the defect's middle and whose principal values match within about 5% of the largest, by symmetry or by chance. Its values are their mean, and its place, neighbours and axis are those of one of them. Only the defect's own atoms, those with the most spin and the most strongly coupled are given, and none that lies nearly as close to the defect's image in the next cell. The values are for one frozen structure, whose spin can be gathered on fewer atoms than ESR finds. A real centre that hops or tunnels between like distortions shows their average, and one on another of the host's sites may differ.", "approximate_point_group": "C2h", "shells": [{"nucleus": "¹⁷⁷Hf", "count": 1, "role": "the defect's own and the one with the most spin in HSE06", "place_Å": "0.00 0.00 0.00", "neighbours": "6 O at 2.19 to 2.22 Å", "spin_on_each_atom": {"HSE06": 1.12, "DD-PBE0": 1.174, "r²SCAN": 1.066, "PBEsol": 0.848}, "spin_in_its_sphere_in_HSE06": {"s": 0.008, "p": 0.005, "d": 1.015}, "isotropic_a_MHz": {"HSE06": -14.4, "DD-PBE0": -43.8, "r²SCAN": 25.7}, "axial_b_MHz": {"HSE06": 4.51, "DD-PBE0": 4.53, "r²SCAN": 2.77, "PBEsol": 4.83}, "principal_values_in_HSE06_MHz": [-19.3, -18.6, -5.41], "axis_of_b_in_HSE06": "0.78 0.00 -0.62"}, {"nucleus": "¹⁷O", "count": 2, "place_Å": "0.00 -2.19 0.00", "from_the_nearest_atom_with_the_most_spin_Å": 2.19, "neighbours": "5 Mg at 2.04 to 2.13 Å and 1 Hf at 2.19 Å", "spin_on_each_atom": {"HSE06": 0.076, "DD-PBE0": 0.075, "r²SCAN": 0.08, "PBEsol": 0.08}, "spin_in_its_sphere_in_HSE06": {"s": 0.002, "p": 0.018}, "isotropic_a_MHz": {"HSE06": -8.54, "DD-PBE0": -5.55, "r²SCAN": -17.1, "PBEsol": -17.4}, "core's_part_of_a_in_HSE06_MHz": 1.69, "axial_b_MHz": {"HSE06": -3.38, "DD-PBE0": -3.37, "r²SCAN": -3.41, "PBEsol": -3.67}, "principal_values_in_HSE06_MHz": [-15.3, -5.29, -5.02], "axis_of_b_in_HSE06": "0.76 0.00 -0.66", "quadrupole_coupling_eQVzz/h_MHz": {"HSE06": -0.94, "DD-PBE0": -0.95, "r²SCAN": -0.96, "PBEsol": -0.91}, "η_in_HSE06": 0.88}, {"nucleus": "¹⁷O", "count": 2, "place_Å": "-0.09 0.00 -2.21", "from_the_nearest_atom_with_the_most_spin_Å": 2.21, "neighbours": "5 Mg at 2.03 to 2.18 Å and 1 Hf at 2.21 Å", "spin_on_each_atom": {"HSE06": 0.085, "DD-PBE0": 0.088, "r²SCAN": 0.083, "PBEsol": 0.065}, "spin_in_its_sphere_in_HSE06": {"s": 0.002, "p": 0.023}, "isotropic_a_MHz": {"HSE06": -9.7, "DD-PBE0": -6.48, "r²SCAN": -17.1, "PBEsol": -19.5}, "core's_part_of_a_in_HSE06_MHz": 2.18, "axial_b_MHz": {"HSE06": -2.27, "DD-PBE0": -2.51, "r²SCAN": -1.87, "PBEsol": -0.82}, "principal_values_in_HSE06_MHz": [-14.2, -9.56, -5.31], "quadrupole_coupling_eQVzz/h_MHz": {"HSE06": 0.55, "DD-PBE0": 0.59, "r²SCAN": 0.44, "PBEsol": 0.16}, "η_in_HSE06": 0.19}, {"nucleus": "¹⁷O", "count": 2, "place_Å": "2.22 0.00 0.09", "from_the_nearest_atom_with_the_most_spin_Å": 2.22, "neighbours": "5 Mg at 2.02 to 2.18 Å and 1 Hf at 2.22 Å", "spin_on_each_atom": {"HSE06": 0.091, "DD-PBE0": 0.094, "r²SCAN": 0.087, "PBEsol": 0.071}, "spin_in_its_sphere_in_HSE06": {"s": 0.002, "p": 0.026}, "isotropic_a_MHz": {"HSE06": -9.82, "DD-PBE0": -6.64, "r²SCAN": -17.7, "PBEsol": -19.5}, "core's_part_of_a_in_HSE06_MHz": 2.44, "axial_b_MHz": {"HSE06": 2.46, "DD-PBE0": 2.61, "r²SCAN": 2.14, "PBEsol": 1.66}, "principal_values_in_HSE06_MHz": [-13.9, -10.7, -4.89], "axis_of_b_in_HSE06": "1.00 0.00 -0.07", "quadrupole_coupling_eQVzz/h_MHz": {"HSE06": 0.47, "DD-PBE0": 0.51, "r²SCAN": 0.4, "PBEsol": 0.1}, "η_in_HSE06": 0.31}, {"nucleus": "¹⁷O", "count": 4, "place_Å": "2.10 -2.10 -2.10", "from_the_nearest_atom_with_the_most_spin_Å": 3.64, "neighbours": "6 Mg at 2.10 to 2.11 Å", "spin_on_each_atom": {"HSE06": 0.009, "DD-PBE0": 0.008, "r²SCAN": 0.01, "PBEsol": 0.011}, "spin_in_its_sphere_in_HSE06": {"s": 0.001, "p": 0.002}, "isotropic_a_MHz": {"HSE06": -7.05, "DD-PBE0": -4.6, "r²SCAN": -9.52, "PBEsol": -15.6}, "core's_part_of_a_in_HSE06_MHz": 0.02, "axial_b_MHz": {"HSE06": -0.4, "DD-PBE0": -0.41, "r²SCAN": -0.47, "PBEsol": -0.32}, "principal_values_in_HSE06_MHz": [-7.84, -6.66, -6.64], "axis_of_b_in_HSE06": "-0.59 0.61 0.53", "quadrupole_coupling_eQVzz/h_MHz": {"HSE06": 0.18, "DD-PBE0": 0.18, "r²SCAN": 0.19, "PBEsol": 0.22}, "η_in_HSE06": 0.41}, {"nucleus": "¹⁷O", "count": 4, "place_Å": "-2.13 0.00 -4.23", "from_the_nearest_atom_with_the_most_spin_Å": 4.74, "neighbours": "6 Mg at 2.07 to 2.11 Å", "spin_on_each_atom": {"HSE06": 0.003, "DD-PBE0": 0.002, "r²SCAN": 0.003, "PBEsol": 0.005}, "spin_in_its_sphere_in_HSE06": {"s": 0.001}, "isotropic_a_MHz": {"HSE06": -4.21, "DD-PBE0": -2.48, "r²SCAN": -6.01, "PBEsol": -11.3}, "core's_part_of_a_in_HSE06_MHz": -0.04, "axial_b_MHz": {"HSE06": -0.14, "DD-PBE0": -0.15, "r²SCAN": -0.14, "PBEsol": -0.09}, "principal_values_in_HSE06_MHz": [-4.49, -4.07, -4.06], "axis_of_b_in_HSE06": "0.51 0.00 0.86", "quadrupole_coupling_eQVzz/h_MHz": {"HSE06": 0.39, "DD-PBE0": 0.41, "r²SCAN": 0.37, "PBEsol": 0.29}, "η_in_HSE06": 0.04}, {"nucleus": "²⁵Mg", "count": 2, "place_Å": "2.09 0.00 -2.09", "from_the_nearest_atom_with_the_most_spin_Å": 2.95, "neighbours": "6 O at 2.10 to 2.18 Å", "spin_on_each_atom": {"HSE06": 0.044, "DD-PBE0": 0.043, "r²SCAN": 0.041, "PBEsol": 0.038}, "spin_in_its_sphere_in_HSE06": {"s": 0.002, "p": 0.002, "d": 0.003}, "isotropic_a_MHz": {"HSE06": -2.54, "DD-PBE0": -1.56, "r²SCAN": -2.9, "PBEsol": -5.42}, "axial_b_MHz": {"HSE06": -0.37, "DD-PBE0": -0.37, "r²SCAN": -0.35, "PBEsol": -0.25}, "principal_values_in_HSE06_MHz": [-3.28, -2.24, -2.12], "axis_of_b_in_HSE06": "-0.71 0.00 0.71", "quadrupole_coupling_eQVzz/h_MHz": {"HSE06": -2.46, "DD-PBE0": -2.36, "r²SCAN": -2.68, "PBEsol": -3.01}, "η_in_HSE06": 0.29}, {"nucleus": "²⁵Mg", "count": 2, "place_Å": "-2.16 0.00 -2.16", "from_the_nearest_atom_with_the_most_spin_Å": 3.05, "neighbours": "6 O at 2.07 to 2.11 Å", "spin_on_each_atom": {"HSE06": 0.01, "DD-PBE0": 0.009, "r²SCAN": 0.009, "PBEsol": 0.011}, "spin_in_its_sphere_in_HSE06": {"s": 0.002, "d": 0.001}, "isotropic_a_MHz": {"HSE06": -2.52, "DD-PBE0": -1.61, "r²SCAN": -3.08, "PBEsol": -4.98}, "axial_b_MHz": {"HSE06": -0.1, "DD-PBE0": -0.11, "r²SCAN": -0.09, "PBEsol": -0.08}, "principal_values_in_HSE06_MHz": [-2.73, -2.44, -2.4], "axis_of_b_in_HSE06": "0.70 0.00 0.71", "quadrupole_coupling_eQVzz/h_MHz": {"HSE06": -2.36, "DD-PBE0": -2.4, "r²SCAN": -2.4, "PBEsol": -1.9}, "η_in_HSE06": 0.99}], "agreement_between_methods": {"about": "Each is against HSE06. The overlap is 1 − Σ|s − s′|/Σ(|s| + |s′|) over all atoms, and is 1 where their spins are the same. The counts and the mean are over the shells above that have a principal value of 5 MHz or more in HSE06, and the mean is of the changes' sizes, in the principal value whose axis lies nearest to that of HSE06's largest.", "DD-PBE0": {"overlap_of_the_atoms'_spins": 0.97, "shells_with_the_same_sign_of_a": "5 of 5", "same_strongest_shell": true, "mean_change_in_the_largest_principal_value_percent": 47}, "r²SCAN": {"overlap_of_the_atoms'_spins": 0.96, "shells_with_the_same_sign_of_a": "4 of 5", "same_strongest_shell": true, "mean_change_in_the_largest_principal_value_percent": 81}, "PBEsol": {"overlap_of_the_atoms'_spins": 0.82, "shells_with_the_same_sign_of_a": "4 of 5", "same_strongest_shell": true, "mean_change_in_the_largest_principal_value_percent": 113}}, "host_crystal": {"space_group": "Fm-3m", "primitive_cell_Å": ["2.1019 -2.1019 0.0000", "-2.1019 0.0000 -2.1019", "2.1019 2.1019 0.0000"], "supercell_matrix": [[1, 4, 5], [-1, -2, 3], [3, -2, -1]], "nearest_image_Å": 12.6}, "run_times": ["a rough start in PBEsol or PBEsol+U, an HSE06 relaxation, and the couplings in HSE06 and then in the three other methods, in VASP (160 atoms): 7,613 s on 16 vCPUs (AMD EPYC)."]}